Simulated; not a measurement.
{"formula": "TlHgSbCl6", "space_group": "P-31c", "property": "orbital make-up of the electronic states", "method": {"name": "r²SCAN+rVV10, with Löwdin's projections of the states", "program": "our DFT code", "known_error": "In our tests on 61 crystals, our DFT code and VASP agreed within 0.05 eV on a centre and 1 point on a share nine times in ten, but another choice of orbitals often changes a share by 10 to 60% of itself, and typically moves a centre by 0.1 eV, or by 0.3 for an early metal's d and 0.7 for a metal's p."}, "notes": ["Our DFT code projects the states on free atoms' orbitals, made orthogonal by Löwdin's method, and our own script averages over energy, so counts and shares are approximate.", "A shell's centre is the mean energy of the middle 80% of its filled states, over all its element's atoms, and its marks are the means around their 10% and 90% points. Its count includes its share of the bonds, so a formally empty shell has one too.", "Energies are from the valence-band top, and states are counted down to −17 eV. A shell may have gaps between its marks, so its centre is a mean and needn't be a level. Weight in a distant band can pull a mark far out, and the centre too.", "The shares of the highest filled and the lowest empty state are means over any states that are degenerate with them. Those within 0.3 eV can differ, since a flatter band nearby can outweigh that state.", "These states are calculated without spin–orbit coupling, which would split Hg 5d, Sb 5p and Tl 6p.", "The remaining notes are on the crystal's structure and ground state.", "Without spin–orbit coupling, the gap in r²SCAN+rVV10 of a halide of Tl or Pb is typically about 10% too narrow."], "caution": "Some of these results are doubtful; see the notes after them.", "values": {"filled_shells": {"Tl 6s": {"electrons_per_atom": 2.0, "centre_eV": -3.37, "lower_mark_eV": -5.2, "upper_mark_eV": -0.8}, "Tl 6p": {"electrons_per_atom": 0.7, "centre_eV": null, "lower_mark_eV": null, "upper_mark_eV": -1.7}, "Hg 5d": {"electrons_per_atom": 10.0, "centre_eV": -6.08, "lower_mark_eV": -6.4, "upper_mark_eV": -4.2}, "Sb 5s": {"electrons_per_atom": 2.0, "centre_eV": -7.35, "lower_mark_eV": -12.0, "upper_mark_eV": -0.4}, "Sb 5p": {"electrons_per_atom": 1.9, "centre_eV": null, "lower_mark_eV": null, "upper_mark_eV": -3.4}, "Cl 3p": {"electrons_per_atom": 5.5, "centre_eV": -2.63, "lower_mark_eV": -4.9, "upper_mark_eV": -1.2}}, "shares_within_0.3_eV_of_the_valence_band_top_percent": {"Cl 3p": 68, "Sb 5s": 19, "Tl 6s": 11, "Tl 6p": 1, "Hg 5d": 1, "the rest": 1}, "shares_within_0.3_eV_of_the_conduction_band_bottom_percent": {"Cl 3p": 32, "Tl 6p": 5, "Sb 5p": 1, "the rest": 62}, "shares_of_the_highest_filled_state_percent": {"Cl 3p": 67, "Sb 5s": 19, "Tl 6s": 12, "Hg 5d": 1, "the rest": 1}, "shares_of_the_lowest_empty_state_percent": {"Cl 3p": 30, "Tl 6p": 6, "the rest": 64}}, "structure": {"cell": {"a": 6.924, "c": 13.351}, "sites": [["Tl", "2b", 0, 0, 0], ["Hg", "2c", "1/3", "2/3", 0.25], ["Sb", "2d", "2/3", "1/3", 0.25], ["Cl", "12i", 0.0013, 0.3739, 0.6344]], "relaxed_in": "r²SCAN+rVV10", "starting_structure": "a calculated one from the Alexandria database"}, "ground_state": {"method": "r²SCAN+rVV10", "program": "our DFT code", "energy_above_hull_meV_per_atom": 65, "magnetic_order": "none"}, "notes_on_the_results": {"notes": ["Part of Tl 6p lies far down, among the s bands, which pull its lower mark down to −15.2 eV, and can pull its centre too, which comes out at −5.85 eV, so neither is given as a value.", "Part of Sb 5p lies far down, among the s bands, which pull its lower mark down to −15.1 eV, and can pull its centre too, which comes out at −5.49 eV, so neither is given as a value.", "The rest of the states lies in shells that aren't named, such as most elements' outer s, or in no orbital, as between the atoms. At the conduction-band bottom it is so large that the named shells are a poor description. Most metals' empty p shells aren't projected on, so their neighbours' counts and shares take in part of that weight."]}, "run_times": {"this_property": ["Our DFT code, r²SCAN+rVV10 single point with density of states (18 atoms, 75 k-points, 500-point k-mesh for the density of states): 15 s on 16 vCPUs (AMD EPYC)."]}}